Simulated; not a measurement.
{"formula": "Ba2Ge3Si", "space_group": "Fmmm", "property": "Bader charges", "method": {"name": "r²SCAN, with Bader's analysis of the density", "program": "our DFT code", "known_error": "In our tests on over 100 crystals, our DFT code's and VASP's mean charges of an element differed by 0.01 e in the median, and by about 0.3 e at most, in perchlorates, where our DFT code's match a calculation with all the electrons."}, "notes": ["A Bader charge is not an oxidation state: in a salt it's usually smaller, and in an alloy it also counts how the atoms share the space.", "Our own script averages the atoms' charges, and gives any maximum of the density on a bond between two like atoms of a non-metal or metalloid to those atoms.", "Electrons between the atoms, as in an electride, count as an atom's unless the density has a maximum there."], "values": {"mean_charges_e": {"Ba": 1.24, "Ge": -0.68, "Si": -0.43}, "mean_basin_volumes_Å3": {"Ba": 28.3, "Ge": 28.6, "Si": 25.3}}, "structure": {"cell": {"a": 9.084, "b": 9.79, "c": 15.1}, "sites": [["Ba", "8f", 0.25, 0.25, 0.25], ["Ba", "8h", 0, 0.2405, 0], ["Ge", "8i", 0, 0, 0.1735], ["Ge", "16n", 0.2328, 0, 0.414], ["Si", "8i", 0, 0, 0.3355]], "relaxed_in": "r²SCAN", "starting_structure": "a calculated one from the Alexandria database"}, "ground_state": {"method": "r²SCAN", "program": "our DFT code", "energy_above_hull_meV_per_atom": 85, "magnetic_order": "none"}, "run_times": {"this_property": ["Our DFT code, r²SCAN single point with Bader charges (12 atoms, 288 k-points): 14 s on 16 vCPUs (AMD EPYC)."]}}